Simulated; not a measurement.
{"formula": "LaPd6Sn4", "space_group": "P-6m2", "property": "Bader charges", "method": {"name": "r²SCAN, with Bader's analysis of the density", "program": "our DFT code", "known_error": "In our tests on over 100 crystals, our DFT code's and VASP's mean charges of an element differed by 0.01 e in the median, and by about 0.3 e at most, in perchlorates, where our DFT code's match a calculation with all the electrons."}, "notes": ["Sites are numbered by element in the order of the structure's list, and are given only where an element's atoms differ by 0.05 e or more.", "A Bader charge is not an oxidation state: in a salt it's usually smaller, and in an alloy it also counts how the atoms share the space.", "Our own script averages the atoms' charges, and gives any maximum of the density on a bond between two like atoms of a non-metal or metalloid to those atoms.", "Electrons between the atoms, as in an electride, count as an atom's unless the density has a maximum there.", "The values leave out spin–orbit coupling."], "structure": {"cell": {"a": 7.632, "c": 4.26}, "sites": [["La", "1a", 0, 0, 0], ["Pd", "3j", 0.5375, 0.4625, 0], ["Pd", "3k", 0.2038, 0.7962, 0.5], ["Sn", "1c", "1/3", "2/3", 0], ["Sn", "3k", 0.8058, 0.1942, 0.5]], "relaxed_in": "r²SCAN", "starting_structure": "a calculated one from the Alexandria database"}, "values": {"mean_charges_e": {"La": 1.56, "Pd": -0.53, "Sn": 0.41}, "charges_of_unlike_sites_e": {"Pd1": -0.48, "Pd2": -0.59, "Sn1": 0.67, "Sn2": 0.32}, "mean_basin_volumes_Å3": {"La": 22.8, "Pd": 19.4, "Sn": 18.9}}, "ground_state": {"method": "r²SCAN", "program": "our DFT code", "energy_above_hull_meV_per_atom": 15, "magnetic_order": "none"}, "run_times": {"this_property": ["Our DFT code, r²SCAN single point with Bader charges (11 atoms, 588 k-points): 59 s on 4 vCPUs (AMD EPYC)."]}}